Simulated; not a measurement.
{"formula": "Sr3PtAg", "space_group": "P2_1/c", "property": "Bader charges", "method": {"name": "r²SCAN, with Bader's analysis of the density", "program": "our DFT code", "known_error": "In our tests on over 100 crystals, our DFT code's and VASP's mean charges of an element differed by 0.01 e in the median, and by about 0.3 e at most, in perchlorates, where our DFT code's match a calculation with all the electrons."}, "notes": ["Sites are numbered by element in the order of the structure's list, and are given only where an element's atoms differ by 0.05 e or more.", "A Bader charge is not an oxidation state: in a salt it's usually smaller, and in an alloy it also counts how the atoms share the space.", "Our own script averages the atoms' charges, and gives any maximum of the density on a bond between two like atoms of a non-metal or metalloid to those atoms.", "Electrons between the atoms, as in an electride, count as an atom's unless the density has a maximum there.", "The values leave out spin–orbit coupling."], "values": {"mean_charges_e": {"Sr": 1.18, "Pt": -1.95, "Ag": -1.59}, "charges_of_unlike_sites_e": {"Sr1": 1.23, "Sr2": 1.21, "Sr3": 1.1}, "mean_basin_volumes_Å3": {"Sr": 25.8, "Pt": 43.7, "Ag": 47.7}}, "structure": {"cell": {"a": 9.771, "b": 7.878, "c": 9.189, "beta": 107.39}, "sites": [["Sr", "4e", 0.0415, 0.009, 0.2144], ["Sr", "4e", 0.2741, 0.6523, 0.1107], ["Sr", "4e", 0.3428, 0.1834, 0.0141], ["Pt", "4e", 0.0534, 0.1713, 0.5182], ["Ag", "4e", 0.4131, 0.531, 0.8433]], "relaxed_in": "r²SCAN", "starting_structure": "a calculated one from the Alexandria database"}, "ground_state": {"method": "r²SCAN", "program": "our DFT code", "energy_above_hull_meV_per_atom": 34, "magnetic_order": "none"}, "run_times": {"this_property": ["Our DFT code, r²SCAN single point with Bader charges (20 atoms, 150 k-points): 31 s on 16 vCPUs (AMD EPYC)."]}}